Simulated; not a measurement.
{"material": "amorphous SiO₂/largely crystalline HfO₂ with an oxide layer of 75% La and 25% Ac", "family": "dipole layers between amorphous silica and largely crystalline hafnia", "design": {"dopant": "Ac", "codopant": "La", "share": 75}, "added_cations_1e14_per_cm2": {"Ac": 1.81, "La": 5.44}, "method": "Learned potentials made this structure. NEP89 quenched the two films, and PET-MAD relaxed them, and then, with every mass set to 25 u, melted the middle of the stack at 5000 K, held it at 3200 K for 4.5 ps, cooled it to 1400 K in 9 ps and then to 100 K, and relaxed it. r²SCAN at 500 eV (PAW, Γ point, dipole correction) then relaxed it for up to 12 steps, towards 0.12 eV/Å. Atoms tagged 0 stayed where the potentials put them, and those tagged 2 moved as one body. The undoped stacks' and crystalline oxides' values were calculated beforehand in the DFT code, with the same PAW files. A threshold shift is the vacuum step of a blank, which is the same stack with a layer of HfO₂, less this stack's.", "check_against_measurements": "This method missed its check: for six elements, differences between mean shifts were 0.32 V off, where 0.25 was allowed and predicting no change gives 0.44. That supports a large change's direction, and not its size. The other quantities are unchecked. No measured shift was compared for Ac.", "limits": "There is no silicon channel, gate metal or fixed charge, and the layer was put at the interface by hand. The potentials have no explicit long-range electrostatics. PET-MAD's energies favour large dipoles more than r²SCAN's do, so it probably exaggerates differences between layers. The slab's free faces can set its gap. The melt's height is fixed by an assumed volume for each oxide, which the added thickness mostly repeats.", "note": "This is one small glass. Its step scatters from glass to glass by 0.6 to 1.2 V, depending on the layer, so only the mean of many is a prediction. A state's shares are as the DFT code divides it among the atoms, and another division would give other shares.", "zero_of_the_shifts": "The blank only adds HfO₂ to HfO₂, which should shift nothing, yet its vacuum step lies 0.26 ± 0.05 V from that of the stack with no layer, for an unknown cause. So the zero of these shifts is unsure by about that much, and those from the blank were mostly more negative than the measured ones.", "threshold_shift_of_all_cells_V": {"mean": -0.598, "standard_error": 0.068, "cells": 128, "mean_from_the_stack_with_no_layer": -0.333}, "r2SCAN": {"vacuum_step_hafnia_less_silica_eV": -1.059, "slab_gap_eV": 4.255, "highest_filled_state_shares": {"Si": 0.02, "O": 0.95, "Hf": 0.0, "La": 0.02, "Ac": 0.0}, "lowest_empty_state_shares": {"Si": 0.0, "O": 0.4, "Hf": 0.58, "La": 0.01, "Ac": 0.0}, "threshold_shift_V": -1.033, "largest_force_left_eV_per_angstrom": 0.105, "dopants": {"Ac": {"effective_coordination_number": 5.51, "oxygen_bond_angstrom": 2.533, "share_of_its_oxygens_on_Si": 0.46, "share_of_its_oxygens_on_Hf": 0.54}, "La": {"effective_coordination_number": 5.58, "oxygen_bond_angstrom": 2.443, "share_of_its_oxygens_on_Si": 0.29, "share_of_its_oxygens_on_Hf": 0.62}}, "Si_O_Si_bridges": 43, "oxygens_on_one_Si": 10, "O_O_bonds": 0}, "structure_from_the_learned_potentials": {"cell_angstrom": [10.5, 10.5, 30.0], "elements": "Si O Si Si Si O O O O Si O O Si O O O O O Si O O Si O O Si Si O Si O Si O O O O Si O O Si O Si O O O Si Si O Si Si Si O Si O O O Si O O O O O O O O Si O O O O O Si O O O Hf Hf Hf Hf Hf Hf O Hf O Hf O O O O O Hf Hf O O O O Hf O O O Hf O O O O O Hf O O O O Hf Hf Hf Hf O O O O O O O O Hf O Hf O O O Hf O O O O Hf O O O O Hf O Hf O O Hf O La O O La La O O O O La O Ac O Ac O O La La O O", "tags": "11110110001110111110001100100110001001000111100100111100011001000011011112122121111121212221122221111212121121221211221111211221112211222222122211111111111111111111", "positions_angstrom": [[10.267, 0.182, 12.724], [10.374, 1.736, 12.083], [7.615, 8.967, 12.359], [2.65, 7.878, 9.512], [8.864, 7.868, 6.552], [5.362, 0.806, 16.407], [2.568, 2.715, 14.204], [5.533, 2.681, 6.889], [7.373, 4.471, 6.249], [2.384, 2.802, 9.105], [8.848, 7.009, 17.051], [9.247, 3.853, 10.578], [3.966, 7.601, 13.618], [10.433, 10.126, 8.78], [2.74, 6.936, 14.424], [9.039, 1.395, 9.978], [9.936, 7.804, 10.182], [3.216, 1.623, 9.858], [8.423, 7.577, 9.677], [9.747, 3.645, 5.6], [7.304, 3.575, 8.693], [9.928, 2.061, 5.98], [6.622, 4.614, 12.427], [1.971, 7.56, 10.939], [4.35, 5.27, 9.009], [6.373, 3.944, 7.4], [3.245, 9.386, 9.47], [0.784, 9.171, 7.768], [3.167, 4.187, 8.89], [5.149, 5.003, 11.999], [4.071, 3.776, 12.307], [6.188, 0.344, 5.87], [8.029, 0.079, 7.716], [1.421, 7.861, 8.453], [4.021, 2.71, 13.528], [2.064, 2.247, 7.641], [4.922, 0.519, 8.223], [6.088, 4.315, 15.42], [10.311, 8.581, 6.631], [8.949, 4.845, 6.382], [3.718, 6.763, 9.088], [1.636, 1.232, 16.625], [8.719, 10.167, 12.656], [8.507, 4.547, 9.261], [4.067, 0.27, 9.565], [1.906, 10.106, 7.084], [2.13, 1.106, 6.508], [10.106, 2.434, 10.644], [5.07, 1.144, 6.723], [5.334, 5.141, 7.74], [4.8, 10.238, 12.41], [6.311, 9.844, 12.882], [5.007, 0.097, 10.856], [8.056, 5.978, 9.913], [7.746, 10.481, 6.11], [3.649, 1.097, 5.924], [9.071, 6.394, 5.877], [5.146, 5.097, 10.378], [4.432, 1.121, 13.223], [9.815, 1.931, 7.609], [0.899, 1.515, 5.509], [5.028, 5.243, 16.189], [9.45, 4.824, 7.939], [9.256, 0.728, 8.548], [8.181, 7.773, 8.037], [7.981, 8.925, 5.67], [7.745, 7.699, 13.323], [6.893, 3.223, 16.331], [8.751, 1.072, 5.393], [0.48, 7.959, 11.471], [7.551, 8.487, 10.754], [0.983, 2.869, 9.934], [1.783, 1.064, 21.009], [7.078, 9.091, 24.178], [5.476, 7.512, 19.249], [8.828, 6.507, 23.079], [5.326, 1.255, 23.077], [3.54, 4.879, 20.312], [5.326, 6.504, 23.08], [3.35, 3.878, 18.304], [7.071, 4.796, 20.456], [7.279, 0.978, 18.896], [8.876, 2.214, 19.43], [1.786, 6.24, 20.936], [1.825, 10.386, 24.548], [8.885, 3.568, 20.928], [0.081, 5.098, 22.6], [1.248, 3.83, 16.589], [0.077, 9.094, 24.179], [1.826, 6.505, 23.084], [0.073, 10.348, 22.595], [10.339, 3.498, 18.761], [3.352, 1.09, 18.706], [3.575, 10.343, 22.593], [0.077, 3.841, 24.181], [7.078, 2.368, 22.789], [1.824, 2.692, 24.604], [7.567, 3.621, 18.791], [8.823, 7.225, 19.006], [5.218, 8.267, 17.451], [8.84, 6.184, 20.839], [8.828, 7.942, 24.606], [0.058, 0.967, 18.91], [5.326, 10.384, 24.549], [6.873, 10.32, 20.452], [0.078, 7.624, 22.789], [9.977, 3.907, 14.511], [9.428, 1.885, 16.288], [8.825, 10.384, 24.553], [3.555, 0.154, 20.454], [8.828, 1.256, 23.078], [3.577, 9.091, 24.177], [0.296, 10.282, 20.506], [1.826, 7.945, 24.607], [5.282, 3.833, 20.258], [10.256, 8.719, 19.264], [7.079, 10.341, 22.593], [3.576, 7.617, 22.791], [5.326, 1.117, 20.941], [2.089, 9.164, 20.266], [3.539, 6.525, 18.988], [0.762, 2.435, 15.092], [0.076, 2.376, 22.786], [1.734, 2.619, 18.234], [4.863, 8.285, 14.81], [7.078, 7.618, 22.79], [8.824, 5.134, 24.55], [1.661, 7.522, 19.206], [8.852, 0.688, 20.927], [1.98, 8.129, 17.333], [5.327, 2.692, 24.603], [3.573, 5.091, 22.597], [0.132, 4.764, 20.492], [5.02, 9.234, 20.185], [7.074, 5.092, 22.595], [3.576, 2.368, 22.79], [5.325, 5.133, 24.553], [3.575, 3.84, 24.18], [8.828, 2.692, 24.606], [1.824, 1.257, 23.075], [5.347, 6.279, 20.956], [5.327, 7.943, 24.604], [7.077, 3.84, 24.178], [1.826, 5.135, 24.56], [7.174, 1.12, 15.106], [6.984, 6.153, 18.894], [7.418, 8.602, 19.576], [3.759, 9.79, 16.468], [5.423, 2.499, 18.204], [0.174, 6.112, 18.906], [8.065, 9.734, 15.852], [5.262, 3.224, 14.489], [1.854, 3.705, 20.331], [9.092, 4.35, 16.703], [10.468, 6.988, 12.598], [10.211, 10.093, 16.746], [7.342, 5.295, 15.015], [8.759, 5.407, 12.908], [0.244, 0.469, 14.247], [4.681, 6.43, 12.696], [6.913, 7.67, 15.72], [2.842, 5.795, 16.411], [3.783, 8.996, 12.674], [0.592, 9.559, 11.902]]}, "structure_after_r2SCAN": {"cell_angstrom": [10.5, 10.5, 30.0], "elements": "Si O Si Si Si O O O O Si O O Si O O O O O Si O O Si O O Si Si O Si O Si O O O O Si O O Si O Si O O O Si Si O Si Si Si O Si O O O Si O O O O O O O O Si O O O O O Si O O O Hf Hf Hf Hf Hf Hf O Hf O Hf O O O O O Hf Hf O O O O Hf O O O Hf O O O O O Hf O O O O Hf Hf Hf Hf O O O O O O O O Hf O Hf O O O Hf O O O O Hf O O O O Hf O Hf O O Hf O La O O La La O O O O La O Ac O Ac O O La La O O", "tags": "11110110001110111110001100100110001001000111100100111100011001000011011112122121111121212221122221111212121121221211221111211221112211222222122211111111111111111111", "positions_angstrom": [[10.348, 0.124, 12.636], [10.389, 1.699, 12.05], [7.674, 8.906, 12.333], [2.652, 7.875, 9.51], [8.864, 7.868, 6.552], [5.55, 0.464, 16.336], [2.756, 2.726, 14.249], [5.533, 2.681, 6.889], [7.373, 4.471, 6.249], [2.384, 2.802, 9.105], [9.004, 6.68, 16.985], [9.269, 3.844, 10.553], [4.112, 7.487, 13.561], [10.433, 10.126, 8.78], [2.873, 6.863, 14.378], [9.022, 1.392, 9.971], [9.958, 7.726, 10.173], [3.22, 1.618, 9.856], [8.438, 7.557, 9.669], [9.747, 3.645, 5.6], [7.304, 3.575, 8.693], [9.928, 2.061, 5.98], [6.775, 4.532, 12.319], [1.986, 7.492, 10.923], [4.35, 5.27, 9.009], [6.373, 3.944, 7.4], [3.219, 9.393, 9.471], [0.784, 9.171, 7.768], [3.167, 4.187, 8.89], [5.286, 4.906, 11.948], [4.217, 3.677, 12.272], [6.188, 0.344, 5.87], [8.029, 0.079, 7.716], [1.421, 7.861, 8.453], [4.161, 2.59, 13.476], [2.064, 2.247, 7.641], [4.922, 0.519, 8.223], [6.259, 4.054, 15.326], [10.311, 8.581, 6.631], [8.949, 4.845, 6.382], [3.718, 6.763, 9.088], [1.822, 0.922, 16.519], [8.807, 10.078, 12.662], [8.503, 4.546, 9.259], [4.071, 0.262, 9.566], [1.906, 10.106, 7.084], [2.13, 1.106, 6.508], [10.109, 2.418, 10.625], [5.07, 1.144, 6.723], [5.334, 5.141, 7.74], [4.864, 10.146, 12.357], [6.394, 9.828, 12.833], [5.056, 0.041, 10.808], [8.05, 5.971, 9.902], [7.746, 10.481, 6.11], [3.649, 1.097, 5.924], [9.071, 6.394, 5.877], [5.189, 5.059, 10.338], [4.368, 0.988, 13.135], [9.815, 1.931, 7.609], [0.899, 1.515, 5.509], [5.146, 5.021, 15.957], [9.45, 4.824, 7.939], [9.256, 0.728, 8.548], [8.181, 7.773, 8.037], [7.981, 8.925, 5.67], [7.77, 7.595, 13.235], [7.001, 2.977, 16.3], [8.751, 1.072, 5.393], [0.512, 7.948, 11.444], [7.589, 8.511, 10.711], [0.987, 2.871, 9.931], [1.953, 0.603, 20.933], [7.245, 8.593, 24.097], [5.642, 7.058, 19.16], [8.995, 6.008, 22.998], [5.493, 0.757, 22.996], [3.721, 4.435, 20.208], [5.493, 6.006, 22.999], [3.567, 3.447, 18.236], [7.249, 4.339, 20.377], [7.445, 0.523, 18.828], [9.051, 1.755, 19.351], [1.941, 5.774, 20.853], [1.992, 9.888, 24.467], [9.058, 3.088, 20.87], [0.248, 4.6, 22.519], [1.394, 3.527, 16.607], [0.244, 8.595, 24.098], [1.993, 6.007, 23.003], [0.241, 9.849, 22.514], [10.512, 3.044, 18.714], [3.528, 0.642, 18.625], [3.742, 9.844, 22.512], [0.244, 3.343, 24.1], [7.245, 1.87, 22.708], [1.992, 2.193, 24.523], [7.748, 3.171, 18.741], [8.982, 6.802, 18.942], [5.398, 7.85, 17.378], [9.008, 5.716, 20.77], [8.995, 7.444, 24.525], [0.24, 0.507, 18.813], [5.493, 9.885, 24.468], [7.037, 9.866, 20.369], [0.245, 7.126, 22.708], [10.179, 3.714, 14.504], [9.59, 1.602, 16.208], [8.992, 9.886, 24.472], [3.722, -0.304, 20.373], [8.995, 0.758, 22.998], [3.744, 8.593, 24.096], [0.466, 9.834, 20.412], [1.994, 7.447, 24.526], [5.456, 3.39, 20.213], [10.423, 8.26, 19.221], [7.246, 9.843, 22.512], [3.743, 7.119, 22.71], [5.489, 0.65, 20.87], [2.262, 8.715, 20.165], [3.7, 6.098, 18.908], [0.93, 2.22, 15.05], [0.243, 1.877, 22.705], [1.924, 2.232, 18.171], [5.05, 8.168, 14.716], [7.245, 7.12, 22.709], [8.991, 4.635, 24.47], [1.808, 7.07, 19.13], [9.026, 0.23, 20.85], [2.122, 7.695, 17.267], [5.494, 2.193, 24.522], [3.74, 4.592, 22.516], [0.292, 4.304, 20.408], [5.178, 8.79, 20.07], [7.241, 4.594, 22.514], [3.743, 1.87, 22.709], [5.492, 4.634, 24.472], [3.742, 3.342, 24.1], [8.995, 2.194, 24.525], [1.991, 0.759, 22.994], [5.51, 5.829, 20.873], [5.494, 7.444, 24.523], [7.244, 3.341, 24.098], [1.994, 4.636, 24.479], [7.403, 0.846, 15.071], [7.16, 5.695, 18.803], [7.567, 8.133, 19.543], [3.939, 9.455, 16.463], [5.606, 2.07, 18.146], [0.306, 5.653, 18.815], [8.26, 9.428, 15.775], [5.52, 2.947, 14.342], [2.036, 3.256, 20.24], [9.251, 4.043, 16.683], [10.514, 7.092, 12.66], [10.447, 9.695, 16.602], [7.533, 5.018, 14.952], [8.936, 5.299, 12.884], [0.424, 0.327, 14.129], [4.81, 6.314, 12.656], [7.066, 7.393, 15.648], [2.947, 5.478, 16.233], [3.903, 8.857, 12.597], [0.654, 9.578, 11.714]]}, "run_times": ["melt and quench of 2 cells with the learned potential PET-MAD, 64 runs (164 atoms): 1,995 to 6,386 s each on 4 vCPUs (AMD EPYC, Intel Xeon).", "r²SCAN relaxation, 128 runs (164 atoms): 280 to 3,078 s each on 16 vCPUs (AMD EPYC, Intel Xeon).", "HSE06 single point, 4 runs (164 atoms): 790 to 1,304 s each on 16 vCPUs (AMD EPYC, Intel Xeon)."]}